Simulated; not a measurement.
{"formula": "NaHoPd6O8", "space_group": "Pm-3", "property": "optical response and colour of a metal", "method": {"name": "r²SCAN", "program": "our DFT code", "known_error": "In our tests on 21 metals, its reflectance near 633 nm missed the measured one by 4 percentage points in the median, but by 19 to 28 in copper, TiN and AuAl₂, and in an earlier test by 38 in VN."}, "notes": ["The spectrum is that of independent particles, without local fields or spin–orbit coupling. The free electrons' damping isn't calculated, but taken as 0.1 eV. The transitions between bands are smeared by 0.1 eV, and their lifetimes, which would smooth peaks and dips, are left out.", "A reflectance is a flat surface's at normal incidence, and the colour is that of its mirror reflection in daylight. They and ε are means over polarisations. The film is free-standing and has that mean ε, and the sunlight is AM1.5G. The sphere is far smaller than the wavelength, and a value for a range is a mean over photon energy. The dip is the lowest clear local minimum from 390 to 750 nm, and its place is only rough.", "The 4f electrons of Ho are held in the core, so every transition from or to them is missing.", "The remaining notes are on the crystal's structure and ground state.", "Ho is calculated as trivalent, with its 4f electrons held in the core, so their moment and levels are left out. Its PAW file is pslibrary's, regenerated with an added f projector that was set by agreement with VASP."], "caution": "Some of these results are doubtful; see the notes after them.", "values": {"unscreened_plasma_energy_of_free_electrons_eV": null, "lowest_plasmon_eV": null, "interband_onset_eV": null, "reflectance_percent": {"450 nm": 34, "550 nm": 30, "633 nm": 46, "650 nm": 46}, "permittivity_at_633_nm": {"ε1": 0.96, "ε2": 13}, "dip_in_reflectance": {"wavelength_nm": 550, "reflectance_percent": 30}, "interband_ε2": {"0.5 eV": 14, "0.75 eV": 7.0, "1 eV": 6.9, "1.25 eV": 14, "1.5 eV": 11, "2 eV": 11, "3 eV": 9.7, "5 eV": 3.2}, "colour_CIELAB": {"L*": 64, "a*": 12, "b*": 0, "C*": 12}, "sunlight_absorbed_by_an_opaque_piece_percent": 62, "daylight_through_a_10_nm_film_percent": 47, "absorption_of_a_small_sphere_in_water_um2_per_um3": {"400 to 700 nm": 17, "700 to 1350 nm": 4.9}, "mean_interband_ε2_from_800_to_2500_nm": 9.7}, "structure": {"cell": {"a": 5.748}, "sites": [["Na", "1a", 0, 0, 0], ["Ho", "1b", 0.5, 0.5, 0.5], ["Pd", "6f", 0.2495, 0, 0.5], ["O", "8i", 0.2597, 0.2597, 0.2597]], "relaxed_in": "r²SCAN", "starting_structure": "a calculated one from the Materials Project"}, "ground_state": {"method": "r²SCAN", "program": "our DFT code", "energy_above_hull_meV_per_atom": 0, "magnetic_order_without_4f_moments": "none"}, "notes_on_the_results": {"notes": ["In this method it is a semimetal, whose few free carriers depend on how the Fermi level is smeared. Their plasma energy comes out about 1.0 eV, which is too rough to count as a value, and the plasmon gets none either.", "Up to 8 eV, the mean ε₂ of the transitions between bands has local peaks of 15 at 1.8 eV, 9.8 at 3.0 eV and 6.0 at 6.4 eV. It is already over 1 at 0.3 eV, the lowest energy that is looked at, so no onset is given.", "Between 0.5 and 5 eV, a small sphere of it in water absorbs with its most prominent peak at 4.52 eV, where its cross-section for each volume is 52 μm² per μm³ and ε is 1.0 + 3.8i. The sphere's plasmon needs ε₁ near −3.5 and a small ε₂.", "The remaining notes are on the crystal's structure and ground state.", "The ground state's bands, in r²SCAN, touch or overlap only slightly, and that functional can close a real gap."]}, "run_times": {"this_property": ["Our DFT code, r²SCAN single point with independent-particle optics (16 atoms, 432 k-points, 185 bands, k·p interpolation between the k-points): 73 s on 4 vCPUs (Intel Xeon)."]}}